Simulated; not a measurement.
{"formula": "LiLaSn2", "space_group": "Cmcm", "property": "optical response and colour of a metal", "method": {"name": "r²SCAN", "program": "dft", "known_error": "In our tests on 21 metals, its reflectance near 633 nm missed the measured one by 4 percentage points in the median, but by 19 to 28 in copper, TiN and AuAl₂, and in an earlier test by 38 in VN."}, "notes": ["The spectrum is that of independent particles, without local fields or spin–orbit coupling. The free electrons' damping isn't calculated, but taken as 0.1 eV. The transitions between bands are smeared by 0.1 eV, and their lifetimes, which would smooth peaks and dips, are left out.", "A reflectance is a flat surface's at normal incidence, and the colour is that of its mirror reflection in daylight. They and ε are means over polarisations. The film is free-standing and has that mean ε, and the sunlight is AM1.5G. The sphere is far smaller than the wavelength, and a value for a range is a mean over photon energy. The dip is the lowest clear local minimum from 390 to 750 nm, and its place is only rough.", "r²SCAN misplaces the f levels of La, so the transitions from or to them are unreliable.", "The lowest plasmon is taken as the first energy at which ε₁ rises through zero with an ε₂ under 2, or under 5 if that zero is sharp. The strongest peak of energy loss can lie far higher. Over 8 eV ε₁ often grazes zero, so the plasmon can be many eV wide, and another zero could have counted. Its energy hasn't been tested against measurement."], "structure": {"cell": {"a": 4.615, "b": 19.304, "c": 4.542}, "sites": [["Li", "4c", 0, 0.1758, 0.25], ["La", "4c", 0, 0.3935, 0.25], ["Sn", "4c", 0, 0.0435, 0.25], ["Sn", "4c", 0, 0.7495, 0.25]], "relaxed_in": "r²SCAN", "starting_structure": "a calculated one from the Materials Project"}, "values": {"unscreened_plasma_energy_of_free_electrons_eV": 3.22, "least_unscreened_plasma_energy_over_polarisations_eV": 1.72, "polarisation_of_plasmon_and_onset": "along a", "lowest_plasmon_eV": 12.9, "interband_onset_eV": null, "reflectance_percent": {"450 nm": 50, "550 nm": 47, "633 nm": 49, "650 nm": 50}, "permittivity_at_633_nm": {"ε1": 2.7, "ε2": 16}, "dip_in_reflectance": {"wavelength_nm": 550, "reflectance_percent": 47}, "interband_ε2": {"0.5 eV": 48, "0.75 eV": 31, "1 eV": 31, "1.25 eV": 24, "1.5 eV": 20, "2 eV": 16, "3 eV": 16, "5 eV": 7.8}, "colour_CIELAB": {"L*": 75, "a*": 2, "b*": -2, "C*": 3}, "sunlight_absorbed_by_an_opaque_piece_percent": 46, "daylight_through_a_10_nm_film_percent": 27, "width_of_hyperbolic_range_eV": 0.0, "absorption_of_a_small_sphere_in_water_um2_per_um3": {"400 to 700 nm": 14, "700 to 1350 nm": 5.5}, "mean_interband_ε2_from_800_to_2500_nm": 29}, "ground_state": {"method": "r²SCAN", "program": "dft", "energy_above_hull_meV_per_atom": 0, "magnetic_order": "none"}, "notes_on_the_results": {"notes": ["The free electrons' plasma energy is 3.22 eV (3.8 along a, 1.7 along b and 3.7 along c). The plasmon is given for light polarised along a, where the crystal conducts best. That polarisation's ε₁ first rises through zero at 2.13 eV, but with an ε₂ of 13 that is too damped to count as a plasmon. The lowest zero that is sharp, or has little loss, is the plasmon at 12.90 eV.", "For light polarised along a, the ε₂ of the transitions between bands is already over 1 at 0.3 eV, the lowest energy that is looked at, so no onset is given. A clear window, in which it stays under 1 just above the plasmon, is looked for only where the plasmon lies under 5 eV.", "At 633 nm, by axis, ε is −1.6 + 14i along a, 11 + 17i along b and −0.96 + 17i along c. Depending on the polarisation, it reflects 50% along a, 46% along b and 52% along c, a contrast of 7 points by the unrounded values.", "The absorption of a small sphere of it in water has no strong, clear peak between 0.5 and 5 eV, but rises to 69 μm² per μm³ by 5 eV. The sphere's plasmon needs ε₁ near −3.5 and a small ε₂.", "From 0.3 eV, the lowest energy that is looked at, to 2.21 eV, ε₁ is negative for one polarisation and positive for another, and that is the widest of several such stretches. But to count as hyperbolic it has to be larger in size than ε₂ in both, and no such range is 0.05 eV wide. Within that stretch it comes nearest at 0.54 eV, where ε is −44 + 68i along a, 12 + 18i along b and −38 + 62i along c."]}, "run_times": {"this_property": ["r²SCAN single point with independent-particle optics (8 atoms, 320 k-points, 81 empty bands): 33 min on 4 vCPUs (AMD EPYC)."]}}